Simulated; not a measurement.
{"formula": "LaYZn2Ga2", "space_group": "P-3m1", "property": "Bader charges", "method": {"name": "r²SCAN, with Bader's analysis of the density", "program": "our DFT code", "known_error": "In our tests on over 100 crystals, our DFT code's and VASP's mean charges of an element differed by 0.01 e in the median, and by about 0.3 e at most, in perchlorates, where our DFT code's match a calculation with all the electrons."}, "notes": ["A Bader charge is not an oxidation state: in a salt it's usually smaller, and in an alloy it also counts how the atoms share the space.", "Our own script averages the atoms' charges, and gives any maximum of the density on a bond between two like atoms of a non-metal or metalloid to those atoms.", "Electrons between the atoms, as in an electride, count as an atom's unless the density has a maximum there."], "values": {"mean_charges_e": {"La": 1.4, "Y": 1.62, "Zn": -0.53, "Ga": -0.98}, "mean_basin_volumes_Å3": {"La": 24.6, "Y": 16.0, "Zn": 20.1, "Ga": 24.6}}, "structure": {"cell": {"a": 4.41, "c": 7.716}, "sites": [["La", "1a", 0, 0, 0], ["Y", "1b", 0, 0, 0.5], ["Zn", "2d", "1/3", "2/3", 0.2835], ["Ga", "2d", "1/3", "2/3", 0.7287]], "relaxed_in": "r²SCAN", "starting_structure": "a calculated one from the Alexandria database"}, "ground_state": {"method": "r²SCAN", "program": "our DFT code", "energy_above_hull_meV_per_atom": 7, "magnetic_order": "none"}, "run_times": {"this_property": ["Our DFT code, r²SCAN single point with Bader charges (6 atoms, 847 k-points): 20 s on 4 vCPUs (AMD EPYC)."]}}